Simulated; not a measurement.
{"formula": "HfZr", "space_group": "Pmma", "property": "plasma frequency and Fermi velocity", "method": {"name": "r²SCAN", "program": "The DFT code and BoltzTraP2 26.3.1", "known_error": "In our tests on 28 metals, its plasma frequencies missed the measured ones by 13% in the median and were mostly too high, most of all in the magnets Fe and FeSn, at 1.7 and 2.6 times the measured."}, "notes": ["BoltzTraP2 interpolated the bands from 910 irreducible k-points. The sums over the Fermi surface are at 300 K, without spin–orbit coupling. The plasma frequency is Drude's, unscreened. All electrons are taken to have one mean free path λ, which isn't calculated. Correlations that make electrons heavier are left out."], "values": {"plasma_frequency_eV": 4.04, "rms_fermi_velocity_1e5_m_per_s": 4.72, "resistivity_times_mean_free_path_1e-16_ohm_m2": 14.9, "lowest_plasma_frequency_eV": 3.87, "highest_plasma_frequency_eV": 4.26, "resistivity_times_mean_free_path_along_best_axis_1e-16_ohm_m2": 12.4, "resistivity_times_mean_free_path_along_worst_axis_1e-16_ohm_m2": 16.9}, "structure": {"cell": {"a": 5.095, "b": 3.224, "c": 5.58}, "sites": [["Hf", "2e", 0.25, 0, 0.1656], ["Zr", "2f", 0.25, 0.5, 0.6684]], "relaxed_in": "r²SCAN", "starting_structure": "a calculated one from the Alexandria database"}, "ground_state": {"method": "r²SCAN", "program": "dft", "energy_above_hull_meV_per_atom": 32, "magnetic_order": "none"}, "notes_on_the_results": {"notes": ["The plasma frequency is 4.26 eV along a, 3.98 along c and 3.87 along b, with a root mean square of 4.04. On their own k-mesh, these sums have 0.64 states per eV and atom at the Fermi level.", "The resistivity times λ is 12.4 × 10⁻¹⁶ Ω m² along a, 16.1 along c and 16.9 along b, with a harmonic mean of 14.9."]}, "run_times": {"this_property": ["r²SCAN single point with band energies, 4 runs (4 atoms, 504 k-points): from 13 s to 18 s (both of those: bands at 320 k-points) on 4 vCPUs (AMD EPYC), summing to 64 s.", "r²SCAN single point with band energies (4 atoms, 504 k-points, bands at 910 k-points): 9 s on 16 vCPUs (AMD EPYC).", "BoltzTraP2, band interpolation and Boltzmann transport, 3 runs (4 atoms, 6 bands): from 6 s (144 irreducible k-points) to 6 s (910 irreducible k-points) on 4 vCPUs (AMD EPYC), summing to 18 s.", "Together these used 7.9 vCPU-minutes."]}}